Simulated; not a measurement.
{"formula": "Au5AlBi", "space_group": "P4/mmm", "property": "relaxed structure and formation energy", "method": {"name": "r²SCAN", "program": "our DFT code", "known_error": "On alloys and other crystals with few anions or none in our tests, it missed measured formation enthalpies by 0.05 eV per atom and volumes by 1.5% on average. Its competing phases and elements may have used any of our builds. Put on one zero, their energies agreed within 0.13 meV per atom in nine of ten, but about one magnetic run in fifty ended in another state."}, "notes": ["A learned potential took the relaxation's first steps, and DFT finished it. No distortion of lower symmetry was looked for, except any that an order of spins or orbitals brings, so the crystal may be unstable against one.", "The values with spin–orbit coupling rest on a further run, with no atom moved. All the others leave it out. In our tests on six compounds, our DFT code and VASP differed by 0.01 eV per atom on average in the coupling's effect on the formation energy.", "The hull is built from a list of measured and predicted phases of these elements, in the same method. Most of those were relaxed by a learned potential and then loosely by DFT, which in a few left the potential's cell as it was.", "In our tests the cohesive energies of 22 transition metals missed by 0.4 eV per atom on average, and a compound carries its elements' errors in proportion.", "Without spin–orbit coupling, which lowers free atoms of Tl, Pb, Bi and Po, the cohesive energy is too high.", "The states at the Fermi level are averaged over about 0.1 eV.", "A label such as Au1 counts that element's sites, in the structure's order.", "The formation energy is relative to fcc Au, fcc Al and rhombohedral Bi.", "Our list of phases has no other structure of this formula, so none was compared."], "structure": {"cell": {"a": 4.061, "c": 8.505}, "sites": [["Au", "1a", 0, 0, 0], ["Au", "4i", 0, 0.5, 0.2345], ["Al", "1c", 0.5, 0.5, 0], ["Bi", "1b", 0, 0, 0.5]], "relaxed_in": "r²SCAN", "before_relaxation": {"source": "a calculated one from the Alexandria database", "space_group": "P4/mmm", "cell": {"a": 4.06, "c": 8.765}, "sites": [["Au", "1a", 0, 0, 0], ["Au", "4i", 0, 0.5, 0.2357], ["Al", "1c", 0.5, 0.5, 0], ["Bi", "1b", 0, 0, 0.5]]}}, "values": {"formation_energy_eV_per_atom": -0.054, "energy_above_hull_meV_per_atom": 101, "cohesive_energy_eV_per_atom": 3.34, "band_gap_eV": 0.0, "states_at_fermi_level_per_eV_per_atom": 0.32, "unenhanced_sommerfeld_coefficient_mJ_per_K2_per_mol_of_atoms": 0.76, "density_g_per_cm3": 14.46, "volume_Å3_per_atom": 20.03, "magnetic_order": "none", "formation_energy_with_spin_orbit_eV_per_atom": -0.044, "band_gap_with_spin_orbit_eV": 0.0, "states_at_fermi_level_with_spin_orbit_per_eV_per_atom": 0.35, "dimensions_of_bonding": 3, "is_polar": false, "nearest_neighbours_Å": {"Au–Al": 2.85, "Au–Au": 2.85, "Au–Bi": 3.04}, "neighbours": {"Au1": "8 Au at 2.85 Å and 4 Al at 2.87 Å [cuboctahedron]", "Au2": "6 Au (2 at 2.85 and 4 at 2.87 Å), 2 Al at 2.85 Å and 2 Bi at 3.04 Å", "Al": "12 Au (8 at 2.85 and 4 at 2.87 Å) [cuboctahedron]", "Bi": "8 Au at 3.04 Å"}, "lowest_mixture_of_other_formulas": [{"formula": "Au4Al", "space_group": "P2_13", "share_of_atoms": 0.714, "formation_energy_eV_per_atom": -0.212, "structure_is_from": "the Materials Project"}, {"formula": "AuBi", "space_group": "P6_3/mmc", "share_of_atoms": 0.286, "formation_energy_eV_per_atom": -0.012, "structure_is_from": "Alexandria"}], "energy_above_that_mixture_meV_per_atom": 101}, "notes_on_the_results": {"notes": ["No lower state came from starting with parallel or opposed spins."]}, "run_times": {"relaxation_and_ground_state": ["The learned potential PET-MAD, first guess at the structure, which DFT may not use (7 atoms): 14 s on 4 vCPUs (Intel Xeon).", "Our DFT code, r²SCAN single point, 10 runs: from 10 s (7 atoms, 216 k-points, light settings) to 59 s (14 atoms, 128 k-points, spin-polarised, light settings) on 4 vCPUs (Intel Xeon), summing to 4.5 min.", "Our DFT code, r²SCAN single point (14 atoms, 128 k-points, spin-polarised, light settings): 9 s on 16 vCPUs (AMD EPYC).", "Our DFT code, r²SCAN relaxation (7 atoms, 294 k-points, 5 steps): 26 s on 4 vCPUs (Intel Xeon).", "Our DFT code, r²SCAN relaxation (7 atoms, 576 k-points, 5 steps): 10 s on 16 vCPUs (Intel Xeon).", "Our DFT code, r²SCAN single point with band energies (7 atoms, 294 k-points, bands at 160 k-points): 19 s on 4 vCPUs (Intel Xeon).", "Our DFT code, r²SCAN single point with density of states (7 atoms, 128 k-points, 1,024-point k-mesh for the density of states): 16 s on 4 vCPUs (Intel Xeon).", "Our DFT code, r²SCAN+SOC single point with density of states (7 atoms, 128 k-points, 1,024-point k-mesh for the density of states): 22 s on 16 vCPUs (AMD EPYC).", "Together these used 34 vCPU-minutes."]}}